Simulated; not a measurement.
{"formula": "PbBAsO5", "space_group": "P3_1", "property": "Pockels effect", "method": {"name": "r²SCAN perturbation theory for χ⁽²⁾, the Raman tensors, the Born charges and the vibrations at Γ, in a clamped cell at 0 K and at low optical frequency", "program": "The DFT code, with our own scripts for combining those by Veithen, Gonze and Ghosez's formula", "known_error": "In our tests on ten bulk crystals with gaps over 1.5 eV in r²SCAN, a main entry was typically 16% from the measured one and 0.6 to 1.3 times it, but three or four times off against films of AlN and GaN, and other entries were rougher."}, "notes": ["r is in Voigt's notation, with x along a and z along c. Symmetry gives the entries that aren't listed, and all change sign in the inverted crystal.", "Each largest value is over all polarisations of the light and directions of the field. The field's sense, which isn't given, is the one that makes r positive, and its parts' signs follow that.", "A field E changes the refractive index n by −n³rE/2.", "Where a cation has a lone pair, as Pb, Bi and Sn can, r²SCAN can greatly overstate the polar distortion, as it did in PbTiO₃ and Sn₂P₂S₆.", "The values leave out spin–orbit coupling.", "The remaining notes are on the crystal's structure and ground state.", "The gap in r²SCAN is typically 20 to 30% too narrow, by our tests.", "With spin–orbit coupling a gap in r²SCAN is usually too narrow, so it needn't be nearer the real one than the gap without."], "structure": {"cell": {"a": 7.157, "c": 6.932}, "sites": [["Pb", "3a", 0.0029, 0.3994, 0], ["B", "3a", 0.1064, 0.0932, 0.3545], ["As", "3a", 0.0042, 0.4066, 0.4994], ["O", "3a", 0.0533, 0.0079, 0.548], ["O", "3a", 0.1321, 0.3174, 0.3435], ["O", "3a", 0.1634, 0.5879, 0.6609], ["O", "3a", 0.337, 0.1538, 0.3082], ["O", "3a", 0.5326, 0.3954, 0.6831]], "relaxed_in": "r²SCAN", "starting_structure": "a calculated one from the Materials Project"}, "values": {"largest_r_pm_per_V": 1.55, "largest_n3r_pm_per_V": 11.6, "largest_n3r_over_the_permittivity_along_the_field_pm_per_V": 0.68, "of_the_largest_r": {"light_polarised": "along c", "field": "along c", "electrons_part_pm_per_V": 0.35, "ions_part_pm_per_V": 1.2, "clamped_permittivity_along_the_field": 17.1, "vibrations_that_give_most": [{"frequency_cm-1": 96, "part_pm_per_V": 1.19, "kinetic_energy": "42% on Pb, 37% on O and 16% on As"}, {"frequency_cm-1": 368, "part_pm_per_V": -0.55, "kinetic_energy": "88% on O and 11% on As"}, {"frequency_cm-1": 346, "part_pm_per_V": 0.34, "kinetic_energy": "66% on O and 31% on As"}]}, "r_pm_per_V": {"r33": -1.55, "r22": 0.83, "r11": -0.65, "r41": 0.3, "r51": 0.21, "r13": -0.06}, "electrons_parts_pm_per_V": {"r33": -0.35, "r22": 0.3, "r11": -0.02, "r41": 0.0, "r51": 0.25, "r13": 0.26}, "ions_parts_pm_per_V": {"r33": -1.2, "r22": 0.53, "r11": -0.63, "r41": 0.3, "r51": -0.04, "r13": -0.32}, "refractive_indices_for_light_polarised": {"across c": 1.907, "along c": 1.956}}, "ground_state": {"method": "r²SCAN", "program": "dft", "energy_above_hull_meV_per_atom": 3, "magnetic_order": "none"}, "notes_on_the_results": {"notes": ["The electrons' response keeps r²SCAN's own gap, which is about 4.4 eV on its k-mesh, though a mesh can miss the band edges. The cell is clamped, as above its acoustic resonances, so the part that a piezoelectric strain adds is left out.", "The product n³r is largest for about the same light and field as r.", "The ratio of n³r to the clamped permittivity along the field is largest for about the same light and field as r."]}, "run_times": {"this_property": ["r²SCAN DFPT Raman tensors and χ⁽²⁾ with their ground state (24 atoms, 3×3×3 k-mesh, further k-points of its own for the field's response): 2.0 min on 16 vCPUs (Intel Xeon).", "r²SCAN DFPT Γ-point phonons, permittivity and Born charges with their ground state (24 atoms, 4×4×4 k-mesh, further k-points of its own for the field's response): 2.1 min on 16 vCPUs (Intel Xeon).", "Together these used 67 vCPU-minutes."]}}